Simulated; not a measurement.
{"property": "energy of a planar fault", "host": "Os", "host_structure": "hcp", "fault": "I2 stacking fault on (0 0 0 1)", "condition": "−3% of normal strain", "series": ["The I2 stacking fault on (0 0 0 1) in hcp Os, by normal strain"], "definition": "The energy is the excess over the perfect crystal, for each unit of the fault's area. The strain lies along the normal, with the plane's lattice held. Every functional's energy is at r²SCAN's constant normal stress, and counts the work done against that, which is most of the strain's effect, so their agreement on it says little.", "method": "r²SCAN, with plane waves and PAW, in a periodic cell of 12 atoms with no vacuum, and one fault in its 25 Å. The stacking defines the structure, so none was searched for. The atoms and the cell relaxed along the normal, keeping the threefold symmetry. The plane waves faded out smoothly about a cutoff of 540 eV, with Gaussian smearing of 0.2 eV, and energies are taken to zero width. It was relaxed on 22×22×3 (generalised) k-points, and its energy is on 41×41×5 (generalised). The DFT code's search for lower electronic states ran on each final structure, and included magnetic ones. PBEsol, RPBE and LDA repeated it as single points on r²SCAN's structures, at 330, 330 and 330 eV. The structures were scaled by 0.997 for PBEsol, 1.010 for RPBE and 0.992 for LDA, which brings the pure host to that functional's own volume. There is no spin–orbit coupling, and no vibration or temperature. Neighbours are listed out to 3.26 Å, or to 1.22 times the nearest one's distance if that is more.", "known_errors": "Against measured intrinsic faults in eight fcc metals, three of them from compilations, the median error was 7% (11 mJ/m²) in r²SCAN, 9% in PBEsol and 21% in RPBE. Other stackings weren't checked, nor any hcp metal but Co. Cells half as long again moved 14 faults' energies by 1.2 mJ/m² (0.5%) on average, and at most by 9 (2.5%). A metal's expansion is an estimate, corrected by the finer mesh's stress and a guessed stiffness, and can differ by 0.05 Å from its relaxed structure's. The effect of strain or of carriers hasn't been checked against measurements.", "fault_energy_mJ_per_m2": {"r2SCAN": 1046, "PBEsol": 1003, "RPBE": 953, "LDA": 1013}, "agreement": "The methods agree on the sign. They span 93, or 9% of their mean size.", "at_the_fault_r2SCAN": {"energy_for_each_cell_of_the_plane_meV": 423.9, "area_of_that_cell_ang2": 6.49, "on_the_coarser_mesh_mJ_per_m2": 1053, "expansion_along_the_normal_ang": 0.08, "layers_by_cubic_or_hexagonal_stacking": "hhhhhcchhhhh", "nearest_inequivalent_atoms": [{"element": "Os", "height_ang": -5.27, "stacking": "hexagonal", "neighbours_ang": "3 Os at 2.611, 3 Os at 2.629, 6 Os at 2.738", "bader_charge_e": 0.01}, {"element": "Os", "height_ang": -3.19, "stacking": "hexagonal", "neighbours_ang": "3 Os at 2.611, 3 Os at 2.628, 6 Os at 2.738", "bader_charge_e": 0.02}, {"element": "Os", "height_ang": -1.09, "stacking": "cubic", "neighbours_ang": "3 Os at 2.628, 3 Os at 2.689, 6 Os at 2.738", "bader_charge_e": -0.02}]}, "perfect_crystal_r2SCAN": {"space_group": "P6_3/mmc (194)", "unstrained_cell_to_which_the_indices_refer": {"a_ang": 2.738, "b_ang": 2.738, "c_ang": 4.318, "alpha": 90.0, "beta": 90.0, "gamma": 120.0}, "bulk_modulus_at_fixed_shape_and_sites_GPa": 427, "stress_xx_yy_zz_GPa_tension_positive": [-8.0, -8.0, -29.5], "atoms": [{"element": "Os", "neighbours_ang": "6 Os at 2.624, 6 Os at 2.738", "bader_charge_e": 0.0}]}, "structure_r2SCAN": {"space_group": "R-3m (166)", "cell_ang": [[2.738, 0.0, 0.0], [1.369, 2.371, 0.0], [-1.369, -0.79, 25.202]], "atoms_ang": ["Os 0.000 0.000 -0.036", "Os 1.369 0.790 2.055", "Os 0.000 0.000 4.150", "Os 1.369 0.790 6.251", "Os 0.000 0.000 8.329", "Os 1.369 0.790 10.429", "Os 2.738 1.581 12.605", "Os 0.000 0.000 14.705", "Os 2.738 1.581 16.783", "Os 0.000 0.000 18.884", "Os 2.738 1.581 20.979", "Os 0.000 0.000 23.070"]}, "run_times": ["r²SCAN relaxation of the perfect crystal, in the DFT code (2 atoms): 24 s on 8 vCPUs (AMD EPYC).", "r²SCAN relaxation of a fault, with single points of it and of the perfect crystal, in the DFT code (12 atoms): 668 s on 16 vCPUs (AMD EPYC 9755).", "PBEsol search for the perfect crystal's volume, in the DFT code (2 atoms): 12 s on 8 vCPUs (AMD EPYC).", "PBEsol single points on r²SCAN's structures, in the DFT code (12 atoms): 51 s on 16 vCPUs (AMD EPYC 9R45).", "RPBE search for the perfect crystal's volume, in the DFT code (2 atoms): 15 s on 8 vCPUs (AMD EPYC).", "RPBE single points on r²SCAN's structures, in the DFT code (12 atoms): 80 s on 16 vCPUs (AMD EPYC 9R45).", "LDA search for the perfect crystal's volume, in the DFT code (2 atoms): 12 s on 8 vCPUs (AMD EPYC).", "LDA single points on r²SCAN's structures, in the DFT code (12 atoms): 152 s on 16 vCPUs (AMD EPYC 9755)."]}